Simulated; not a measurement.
{"formula": "Cs3Al2Sb3", "space_group": "P2_1/m", "property": "point defect", "of": {"defect": "Al vacancy"}, "method": {"name": "r²SCAN+rVV10 supercell at one k-point, searched from several starting structures in PBEsol, corrected for its size, and set against HSE06's band edges", "program": "VASP 6.6.1, with our DFT code for the band edges and the permittivity, and pydefect 0.10.1 for the correction"}, "notes": ["Charges from +1 to −3 were calculated, in a supercell of 48 atoms whose images lie 10.7 Å apart. There, at one mean-value k-point, away from Γ, VASP relaxed 37 defect structures with PBEsol, and then, with r²SCAN+rVV10, the best at each charge that the defect held. A relaxation stops, often at its first step in the second functional, once it is predicted to gain under 4 meV more in the first or 8 meV in the second, and that gain is counted. One that runs out of steps may have up to 50 meV left. The size correction (after Kumagai and Oba) uses a static permittivity of 9.7 to 15.3 by axis.", "The remaining notes are on the crystal's structure and ground state.", "Without spin–orbit coupling, a narrow gap in r²SCAN+rVV10 of a compound of Sb, Te, Hg or Tl can be too wide as well as too narrow."], "caution": "Some of these results are doubtful; see the notes after them.", "values": {"host_band_gap_eV": 1.26, "stable_charges": [1, -1, -3], "further_charges_may_be_stable": true, "transition_levels": [{"charges": "+1/-1", "above_valence_band_eV": 0.52, "below_conduction_band_eV": 0.73}, {"charges": "-1/-3", "above_valence_band_eV": 1.19, "below_conduction_band_eV": 0.07}], "formation_energy_with_fermi_level_at_valence_band_top_eV": {"+1": 0.87, "0": 1.68, "-1": 1.92, "-3": 4.3}, "formation_energy_with_fermi_level_in_mid_gap_eV": 1.29, "growth_for_these_energies": {"favours_the_defect": "most", "chemical_potentials_from_elements_at_0_K_eV": {"Al": -0.44}, "in_equilibrium_with": ["solid CsSb from the Materials Project"]}, "opposite_growth": {"chemical_potentials_from_elements_at_0_K_eV": {"Al": 0.0}, "in_equilibrium_with": ["elemental Al"], "adds_to_formation_energy_eV": 0.44}, "capture_of_a_carrier": {"charge_before": 0, "captures": "hole", "zero_phonon_line_eV": 0.81, "relaxation_energy_eV": 0.38, "mean_phonon_energy_meV": 16, "huang_rhys_factor": 24.4, "classical_barrier_to_nonradiative_capture_eV": 0.12, "emission_peak_if_radiative_eV": 0.43, "emission_width_at_300_K_eV": 0.33}}, "structure": {"cell": {"a": 8.562, "b": 6.374, "c": 11.609, "beta": 109.52}, "sites": [["Cs", "2e", 0.0352, 0.25, 0.1455], ["Cs", "2e", 0.3499, 0.25, 0.9416], ["Cs", "2e", 0.9632, 0.25, 0.5973], ["Al", "4f", 0.4886, 0.4992, 0.3476], ["Sb", "2e", 0.3171, 0.25, 0.4629], ["Sb", "2e", 0.6812, 0.25, 0.2682], ["Sb", "2e", 0.718, 0.25, 0.8219]], "relaxed_in": "r²SCAN+rVV10", "starting_structure": "a guess, made by putting other elements into another crystal's structure, and relaxing or resizing it with learned potentials"}, "ground_state": {"method": "r²SCAN+rVV10", "program": "our DFT code", "energy_above_hull_meV_per_atom": 0, "magnetic_order": "none"}, "notes_on_the_results": {"notes": ["Aligned by the mean electrostatic potential, HSE06's valence-band top lies 0.21 eV below r²SCAN+rVV10's, and its conduction-band bottom 0.07 eV above r²SCAN+rVV10's, whose gap is 0.98 eV with the supercell's settings. These values leave out spin–orbit coupling, which narrows the ground state's gap by 0.02 eV. Unless it is said below, a deep level stays put while those edges move, so its depth changes by that edge's shift.", "The level (+1/−1) takes more than one electron at once (negative U), and there the charge 0 lies 0.29 eV higher. The level (−1/−3) takes more than one electron at once, but there the charge −2 lies 0.00 eV higher with its hole self-trapped (and its self-interaction taken out), so near that a negative U isn't shown.", "At a charge of −3, its 4 nearest Sb (at first 2.67 to 2.79 Å away) move by up to 0.4 Å outwards, and its 2 nearest Al (at first 3.19 Å away) move about 0.15 Å inwards. At a charge of −1, its 4 nearest Sb (at first 2.67 to 2.79 Å away) move by up to 0.2 Å outwards and 0.7 Å inwards, and its 2 nearest Al (at first 3.19 Å away) move about 0.25 Å inwards, and two Sb have formed a bond of 2.96 Å. At a charge of +1, one Sb atom nearby moves 1.8 Å towards the site, and then has 1 Al at 2.74 Å and 2 Sb at 2.84 to 2.92 Å.", "At a charge of 0 the defect can capture a hole from the valence-band top, which frees 0.81 eV. The atoms then move, by 9.2 amu^½ Å in mass-weighted distance, and give 0.38 eV to phonons, so the emission peaks at 0.43 eV. Of that relaxation, 0.05 eV is the correction for the cell's size, mostly for the ions' polarisation beyond it. The motion and its forces are only those within the cell. By the forces that set off that motion, the phonons' mean energy is 16 meV, and so the Huang–Rhys factor is 24. That makes the band 0.18 eV wide at half its height in the cold, and 0.33 eV at 300 K. The two states' parabolas cross 0.12 eV up, which is the classical barrier to capture without light. Any error in HSE06's gap passes into these energies. This capture is at the level (+1/0), 0.81 eV above the valence-band top and 0.45 eV below the conduction-band bottom. That isn't among the levels above, since the state at a charge of 0 misses being stable by 0.29 eV where it comes nearest. In that state, with one unpaired electron and 37% of the atoms' spin on one Sb, one Sb atom nearby moves 1.7 Å towards the site, and then has 1 Al at 2.72 Å and 2 Sb at 2.94 to 3.08 Å. Stiff modes rule the phonons' mean energy, so the Huang–Rhys factor is a lower bound. In our tests in GaN, this method's emission peaks were 0.15 to 0.9 eV too low.", "At a charge of −1 or above, the vacancy's holes can bond the anions around it in many ways. So further starting structures brought those anions together, or moved one towards the empty site. The most promising new structures, if any, were also relaxed in r²SCAN+rVV10, and count where it finds them clearly lower. A still lower one isn't ruled out. That near the conduction-band bottom, and at so high a charge, (−1/−3) may not lie in the gap at all, given the error of the correction for the cell's size.", "With the Fermi level at the valence-band top, the formation energy is 3.11 eV at a charge of −2. By these runs that charge is never stable.", "The level (−1/−3) lies inside r²SCAN's own conduction band, and would leave the gap if it moved with that edge to HSE06's. Only the nearest neighbours are listed, so longer bonds may be left out."], "on_the_method": {"known_error": "This sort of defect wasn't checked systematically, but donors' levels deeper than 0.1 eV were 0.4 eV from measured ones on average, and anion vacancies' 0.6 eV; formation energies were 0.5 eV off for Schottky and Frenkel pairs, nearly all in halides, and a like calculation of neutral oxygen vacancies was 0.8 eV off."}}, "run_times": {"this_property": ["Our DFT code, r²SCAN single point (16 atoms, 18 k-points): 5 s on 4 vCPUs (AMD EPYC).", "Our DFT code, r²SCAN single point (16 atoms, 72 k-points): 6 s on 16 vCPUs (AMD EPYC).", "Our DFT code, r²SCAN single point with band energies, 2 runs (16 atoms, 18 k-points): 6 s (bands at 27 k-points) and 8 s (bands at 56 k-points) on 16 vCPUs (AMD EPYC).", "Our DFT code, r²SCAN single point with band energies (16 atoms, 36 k-points, bands at 4 k-points): 10 s on 4 vCPUs (AMD EPYC).", "Our DFT code, HSE06 single point with band energies (16 atoms, 24 k-points, bands at 4 k-points): 1.8 min on 32 vCPUs (AMD EPYC).", "Our DFT code, r²SCAN DFPT Γ-point phonons, permittivity and Born charges with their ground state (16 atoms, 36 k-points, further k-points of its own for the field's response): 71 s on 16 vCPUs (AMD EPYC).", "pydefect, finite-size charge corrections, 46 runs: 1 to 3 s each on 4 vCPUs, summing to 93 s.", "Its runs, timed or not, include those on the perfect crystal, and any on an element, but not those behind its hull of competing phases."]}}